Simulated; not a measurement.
{"formula": "Ti2NbO6", "space_group": "P-31m", "property": "magnetic ordering temperature, exchange couplings and magnons", "method": {"name": "r²SCAN linear response, with a classical Monte Carlo", "program": "The DFT code and UppASD 6.0.2", "known_error": "On insulators it came within a fifth of the measured ordering temperature for 10 of 16 in our first test, but within a quarter for only 3 of 11 in a second, where it gave 0.5 to 5 times the measured one."}, "notes": ["These values belong to the calculated collinear order, which may well not be the real one, and another order would have others.", "The spins are turned slightly, with all the electrons free to relax, and the energy is mapped on E = −Σ J e·e over pairs of unit vectors, so a positive J favours parallel spins.", "The response is on a k-mesh of 175 points, with 192 empty bands and a smearing of 0.05 eV.", "The response leaves out the U with which the crystal was relaxed.", "The model leaves out anisotropy, which can hold a collinear order against a small gain.", "The Curie–Weiss temperature is much rougher than an ordering temperature, and can have the wrong sign where couplings compete.", "A coupling's neighbours are the number of such pairs that an atom of its first site has, on average.", "With the same couplings, quantum spins S would have mean-field and Curie–Weiss temperatures (S + 1)/S times as large as these classical ones.", "The remaining notes are on the crystal's structure and ground state.", "r²SCAN+U can choose the wrong magnetic order, or give one to a crystal that really has none.", "A U can give moments to a compound with one d electron that really has none, as it does the metal SrVO₃, and VO₂, whose ions really pair."], "caution": "Some of these results are doubtful; see the notes after them.", "values": {"neel_temperature_K": null, "mean_field_temperature_K": null, "curie_weiss_temperature_K": 303, "model_keeps_the_order": false, "magnon_bandwidth_meV": null, "mean_spins_with_what_they_induce_μB": {"Ti": 0.46}, "chief_couplings": [{"pair": "Ti–Ti", "distance_Å": 2.88, "neighbours": 1, "spins": "parallel", "J_meV": 77.0}, {"pair": "Ti–Ti", "distance_Å": 2.88, "neighbours": 2, "spins": "opposed", "J_meV": 0.7}, {"pair": "Ti–Ti", "distance_Å": 5.32, "neighbours": 2, "spins": "parallel", "J_meV": 0.6}, {"pair": "Ti–Ti", "distance_Å": 5.32, "neighbours": 4, "spins": "half opposed", "J_meV": -0.2}, {"pair": "Ti–Ti", "distance_Å": 6.7, "neighbours": 2, "spins": "opposed", "J_meV": -0.8}, {"pair": "Ti–Ti", "distance_Å": 6.7, "neighbours": 10, "spins": "20% opposed", "J_meV": 0.1}]}, "structure": {"cell": {"a": 4.991, "c": 4.469}, "sites": [["Ti", "2c", "1/3", "2/3", 0], ["Nb", "1b", 0, 0, 0.5], ["O", "6k", 0.3286, 0, 0.243]], "relaxed_in": "r²SCAN+U (U = 1.4 eV on Ti)", "starting_structure": "a calculated one from the Alexandria database"}, "ground_state": {"method": "r²SCAN+U", "program": "dft", "energy_above_hull_meV_per_atom": 50, "magnetic_order": "antiferromagnetic", "kind_of_order_is_decided_in_this_method": false}, "notes_on_the_results": {"notes": ["In this calculation it is an insulator. That is judged on a k-mesh, between whose points so narrow a gap may close.", "All of one atom's couplings add up to: Ti +80.5 meV. In such a sum each counts as positive where it favours this order. The model fades them out between 7 and 14 Å, and each sum is of the faded ones, though the chief couplings are given whole. Pairs that the crystal's symmetry relates have different couplings in this order, which no Heisenberg model on a rigid lattice would give. One cause may be that the order strains the cell, so that the pairs' lengths differ from those listed by up to 0.14 Å. The couplings are therefore averaged for all but the magnons, and then add up to: Ti −26.0 meV. In the model, parallel spins lie 52 meV per spin below this order, with the structure held.", "Cooled in UppASD, the model ends in another collinear order, 52 meV per spin below this order. In that state the Ti–Ti pairs at 2.88 Å that are opposed in this order have a mean cosine of +1.00, and the Ti–Ti pairs at 6.70 Å that are opposed in this order have a mean cosine of +1.00.", "In a classical Monte Carlo (UppASD) the cooled state orders at 135 K, against 303 K in mean field. Since that state isn't the collinear order that was calculated, neither of its temperatures is given as a value. Couplings from small turns may not hold so far from the calculated order, so they suggest only that turning some spins would lower it. In one direction its order has next to no stiffness, since its layers or chains are hardly coupled or since couplings cancel, and a lone layer or chain of such spins never quite orders. So the Monte Carlo's figure is only an estimate: the temperature at which the order spreads across the finite sample that was simulated, or across one of its layers. Whether and where the real crystal orders would depend on its anisotropy and on quantum fluctuations, which are left out.", "The remaining notes are on the crystal's structure and ground state.", "The magnetic order is undecided, since the states that were compared may fill their orbitals differently.", "In its magnetic order, a distortion strains the crystal by up to 1.3% and shifts atoms by up to 0.06 Å, which is averaged out in the structure that is given."]}, "run_times": {"this_property": ["r²SCAN single point (18 atoms, 90 k-points, spin-polarised, light settings): 14 s on 16 vCPUs (AMD EPYC).", "r²SCAN single point with exchange couplings (18 atoms, 175 k-points, spin-polarised): 11 min on 16 vCPUs (AMD EPYC).", "UppASD, classical Heisenberg Monte Carlo temperature scan with the model's ground state and spin waves (4 spins and 494 couplings per cell, supercells of some thousands of spins): 40 s on 16 vCPUs (AMD EPYC).", "Together these used 3.1 vCPU-hours."]}}